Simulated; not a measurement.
{"formula": "K2BaPu3O12", "space_group": "P-1", "property": "magnetic ground state among collinear orders", "method": {"name": "r²SCAN", "program": "dft", "known_error": "On compounds of Ce, Yb and the actinides in our tests, it told rightly whether a magnet has a net moment or is an antiferromagnet in 29 of 41, and gave moments to 30 of 43 that have no magnetic order."}, "notes": ["The moments are spins alone, and a site's is that within a sphere whose radius is about 0.4 of its atom's shortest bond.", "A label such as Pu2 counts that element's sites, in the structure's order.", "The values with spin–orbit coupling rest on a further run, with no atom moved and the spins started along c. All the others leave it out. A small change in an actinide's spin doesn't show that the coupling matters little.", "The crystal's structure is within 0.1 Å of space group C2/m.", "A partly filled 5f shell has several states in r²SCAN, and a calculation can end in one that is up to 0.1 eV per atom above the lowest, with another gap and another ranking of the magnetic orders. An order of the 5f electrons can distort a crystal far more here than it really does: in our tests it strained a cubic one by 3.5%.", "The moments on plutonium are the spins alone, without the orbital moment, which opposes the spin and is usually as large or larger. The real moments on plutonium, and their order, may be quite different, or they may vanish.", "r²SCAN puts the filled 5f levels of plutonium too high and the empty ones too low, so the real gap may be much wider than r²SCAN's, as it was by 1.5 to 2 eV in our tests of three dioxides.", "With spin–orbit coupling a gap in r²SCAN is usually too narrow, so it needn't be nearer the real one than the gap without."], "caution": "Some of these results are doubtful; see the notes after them.", "values": {"magnetic_order": "ferrimagnetic", "kind_of_order_is_decided_in_this_method": true, "net_moment_μB_per_formula_unit": 2.0, "magnetisation_T": 0.074, "site_moments_μB": {"Pu2": 1.09, "Pu1": 1.67, "Pu3": -0.99, "O1": -0.08, "O5": 0.04, "O6": 0.04, "O3": -0.05, "O2": -0.09}, "with_spin_orbit": {"sizes_of_spin_moments_μB": {"Pu": {"from": 0.93, "to": 1.53}}, "net_spin_moment_μB_per_formula_unit": 1.87}, "without_it_on_the_same_k_points": {"sizes_of_spin_moments_μB": {"Pu": {"from": 0.99, "to": 1.67}}, "net_spin_moment_μB_per_formula_unit": 2.0}, "list_of_orders_from_another_structure_or_filling": [{"order": "spins opposed in none of the Pu–Pu pairs at 3.98 Å, all at 6.12 Å and none at 6.89 Å", "energy_meV_per_magnetic_atom": -0.1}, {"order": "parallel spins", "energy_meV_per_magnetic_atom": 0}, {"order": "the ground state's order (spins opposed in 2/3 of the Pu–Pu pairs at 3.98 Å, 2/3 at 6.12 Å and 2/3 at 6.89 Å)", "energy_meV_per_magnetic_atom": 6.3}, {"order": "spins opposed in 2/3 of the Pu–Pu pairs at 3.98 Å, 1/3 at 6.12 Å and 2/3 at 6.89 Å", "energy_meV_per_magnetic_atom": 6.3}]}, "structure": {"cell": {"a": 7.218, "b": 7.24, "c": 7.526, "alpha": 65.18, "beta": 65.12, "gamma": 68}, "sites": [["K", "2i", 0.4127, 0.4124, 0.3379], ["Ba", "1a", 0, 0, 0], ["Pu", "1b", 0, 0, 0.5], ["Pu", "1c", 0, 0.5, 0], ["Pu", "1d", 0.5, 0, 0], ["O", "2i", 0.1164, 0.7354, 0.7386], ["O", "2i", 0.1332, 0.1454, 0.5302], ["O", "2i", 0.135, 0.5513, 0.1261], ["O", "2i", 0.2643, 0.2725, 0.8974], ["O", "2i", 0.2704, 0.8824, 0.2486], ["O", "2i", 0.4532, 0.8746, 0.8623]], "relaxed_in": "r²SCAN", "starting_structure": "a calculated one from the Alexandria database"}, "ground_state": {"method": "r²SCAN", "program": "dft", "energy_above_hull_meV_per_atom": 51}, "notes_on_the_results": {"notes": ["By their coarse meshes of k-points, the list's energies can be several meV off.", "The runs in the list of orders had another structure, spin state or filling of the orbitals than the ground state, so their energies don't measure the coupling of its spins.", "The crystal's relaxation began in space group R-3m with 18 atoms in the primitive cell, and didn't keep that symmetry.", "Spins are opposed in all of the Pu1–Pu3 pairs at 3.97 Å and in none of the Pu1–Pu2 pairs at 3.98 Å. The pairs that O bridges at over 140° are Pu–O–Pu at 4.04 Å (142°), all opposed.", "This is the lowest state found from seven collinear starts. The list's distances and energies, per Pu, are from rougher runs with fewer k-points, on the structure to which parallel spins first relaxed. With the two compared states relaxed and with the full k-points, this state lies 5.8 meV per Pu below parallel spins. The order that is lowest in the list has no final run to set against this one, so the pattern of the opposed spins is in doubt. The list leaves out further states, from +22 up. In the list, the state at 0 is a metal.", "This order ends lower than in the list, after a relaxation that strains the crystal by up to 3.6% and shifts atoms by up to 0.34 Å.", "Parallel spins gain 57 meV per Pu by a distortion that changes the crystal's symmetry, to which an opposed order led, and the comparison allows for that. Much of that gain may come from another filling of the f orbitals, and not from the atoms' moves."]}}